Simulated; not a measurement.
{"compound": "Ga(CH6N2)(Me)3", "formula": "C4H15GaN2", "g_per_mol": 160.9, "ligands_with_charges_guessed_from_their_bond_lengths": {"CH6N2": "CNN, bound by 1 N", "Me": "[CH3-], bound by 1 C"}, "crystal": "The start is a measured structure (Uhl et al., 2008, European Journal of Inorganic Chemistry 2008 543; COD 4031268). As it's used here, it's in P2_1/c and is made of molecules, with 4 C4H15GaN2 in a primitive cell.", "method": "Plane-wave PAW DFT in VASP 6.6.1, at 520 eV, without spin–orbit coupling. rev-vdW-DF2 relaxed the crystal, with its cell and in its starting symmetry unless a mode at Γ proved clearly unstable, and the free molecule. r²SCAN-D4, r²SCAN+rVV10 and, in all but the dearest crystals, PBE0-D4 are single points on those structures. The compound is taken to stay this crystal and to evaporate whole: melting, other crystal forms, the loss of a ligand and decomposition weren't calculated, so a value doesn't show that it can be sublimed. Each molecule is in a cube that keeps it over 9 Å from its images, with a dipole correction. The crystal's k-mesh is 3×2×1 for its energies, in a primitive cell of 7.1×7.8×14.4 Å. PBE0's exact exchange is cut off at 7 Å in both phases. No larger or smaller molecule was tried in the vapour. Every method shares rev-vdW-DF2's harmonic vibrations. The crystal has no thermal expansion or disorder, which overstates the entropy of sublimation and the pressure. The gas is ideal, with one conformer and any mirror image. Above its melting point the real pressure is the liquid's, which is lower. The vibrations come from finite differences, of 0.007 Å in the gas and 0.015 Å in the crystal, in a cell of 176 atoms at one k-point, with Phonopy and no dipole–dipole correction. Imaginary modes count as real, and none as under 8 cm⁻¹. By our own approximation, each group that can turn has a weak further spring, so that its entropy tends to a free rotor's and doesn't grow without limit.", "known_errors": ["In a check against measurements, rev-vdW-DF2 met our marks for enthalpies and temperatures, but missed our mark for changes between like compounds. They're mostly halides, carbonyls, cyclopentadienyls and β-diketonates, with no amide or alkoxide. Some vibrations, single points and gases' shapes were redone after its first scores.", "On 69 measured crystals the enthalpy's mean error was 13% in rev-vdW-DF2, 13% in r²SCAN-D4, 19% in r²SCAN+rVV10 and 11% in PBE0-D4, with biases of +8%, +3%, +17% and +3%. Part of that is the measurements', as two of one compound differ by 13% on average, in the 39 that have several. In rev-vdW-DF2 the change between 92 like pairs was off by 14 kJ/mol (81% of its mean size), with the right sign in 40 of the 53 changes of 10 kJ/mol or more.", "On 29, the kelvins at which a measured pressure is reached were off by 8%, 12%, 8% and 12%, in that order of methods, and the pressures by a mean 1.0, 1.6, 1.0 and 1.7 powers of ten. For the 16 metal-organics, hypothetical packings included, log10 of the calculated pressure over the measured one averaged +1.2, +1.9, +0.1 and +2.4, and 9 M(acac)3's entropies of sublimation were 12 to 20% too high, which r²SCAN+rVV10's high enthalpies offset.", "Hypothetical packings were off by 24% in 25 enthalpies and 15% in 6 temperatures, in rev-vdW-DF2. The worst temperature, ZrBr4's, was off by -44%.", "A second DFT program, our DFT code, repeated 44 early crystals' static energies on the same structures. It differed by a mean 1.5% in r²SCAN+rVV10, but was always lower in rev-vdW-DF2: by 4 to 7% for compounds with carbon, and by up to 18% for halides.", "In small crystals, 680 eV (six tested) or finer grids (five) moved the static energies by 0.6% at most. Another 3 Å on the least vacuum and the mesh's least repeat (eleven) moved them by up to 0.3%, or 2% in SbI3. A larger cell for the vibrations moved six crystals' entropies by up to 1.6%, and their lowest optical modes by up to 7%, but in 39 whose first cell had forces of over 0.04 eV/Å it moved the entropy by up to 6%, and in 17 of those a low mode by 10 to 58%. ", "For a random 30 early molecules of over 35 atoms, a longer search of the gas's shapes, from another seed, gained at most 0.6 kJ/mol (0.3% of the static energy). "], "spin": {"net_unpaired_electrons": "0", "about": "No other spin of the crystal's own molecule was calculated."}, "sublimation": [{"change": "Ga(CH6N2)(Me)3, crystal → Ga(CH6N2)(Me)3, gas", "static_energy_kJ_per_mol": {"rev-vdW-DF2": 92.9, "r²SCAN-D4": 90.3, "r²SCAN+rVV10": 94.9, "PBE0-D4": 90.2, "range": "4.7 kJ/mol, 5% of their mean size"}, "enthalpy_at_298_K_kJ_per_mol": {"rev-vdW-DF2": 88.1, "r²SCAN-D4": 85.5, "r²SCAN+rVV10": 90.0, "PBE0-D4": 85.3, "range": "4.7 kJ/mol, 5% of their mean size"}, "entropy_at_298_K_and_1_bar_J_per_mol_K": 205, "zero_point_change_kJ_per_mol": -4.2}], "vapour_pressure_over_the_crystal": {"°C": [25, 75, 125], "log10_Pa": {"r²SCAN-D4": [0.7, 2.9, 4.5], "r²SCAN+rVV10": [-0.1, 2.2, 3.9], "PBE0-D4": [0.7, 2.9, 4.5]}, "K_at_which_it_is_133_Pa_(1_Torr)": {"rev-vdW-DF2": 339, "r²SCAN-D4": 329, "r²SCAN+rVV10": 347, "PBE0-D4": 329, "range": "18 K, 5% of their mean size"}}, "parts_of_the_first_static_energy_kJ_per_mol": {"parting_the_rigid_molecules_in_rev-vdW-DF2": 101.5, "their_relaxing_in_the_gas_in_rev-vdW-DF2": -8.6, "the_D4_term_of_r²SCAN-D4": 37.6, "the_D4_term_of_PBE0-D4": 64.3}, "in_rev-vdW-DF2": {"mean_bonds_Å": {"measured": {"Ga–C": 1.975, "Ga–N": 2.114}, "relaxed_crystal": {"Ga–C": 2.001, "Ga–N": 2.149}, "gas": {"Ga–C": 1.994, "Ga–N": 2.216}}, "crystal": {"density_g_per_cm3": 1.346, "short_contacts_between_molecules_Å": {"N···H": 1.92, "N···N": 2.97, "H···H": 2.08, "Ga···C": 4.17}, "lowest_optical_modes_at_Γ_cm-1": "21 32 35 36 40 44 45 49 52 55 56 60", "space_group": "P2_1/c", "hall_symbol": "-P 2ybc", "cell_Å_and_degrees": [7.835, 7.08, 14.438, 90.0, 97.539, 90.0], "fractional_sites": "Ga 0.2295 0.1927 0.5990; N 0.4593 0.1230 0.7770; N 0.4706 0.2155 0.6882; C 0.6177 0.1388 0.6467; C 0.2084 0.9112 0.5917; C 0.0762 0.3325 0.6755; C 0.2831 0.3312 0.4853; H 0.5489 0.1834 0.8269; H 0.3401 0.1527 0.7956; H 0.6351 0.2246 0.5852; H 0.5918 0.9918 0.6247; H 0.7373 0.1442 0.6961; H 0.3222 0.8466 0.5667; H 0.0956 0.8682 0.5424; H 0.1917 0.8504 0.6604; H 0.0627 0.2667 0.7435; H 0.1208 0.4791 0.6880; H 0.9463 0.3412 0.6358; H 0.4111 0.2938 0.4670; H 0.1856 0.2967 0.4254; H 0.2796 0.4854 0.4961; H 0.4929 0.3597 0.7010"}, "gas": {"Ga(CH6N2)(Me)3": {"search": "The learned potential OrbMol-v2 relaxed 24 shaken starts, with any groups turned, and no other isomer tried. DFT relaxed the shape that it has in the crystal's start, and the potential's lowest. The second ended lower, by 1.2 kJ/mol.", "ligand_atoms_at_bonding_distance": "Ga has 3 C and 1 N", "dipole_D": 4.38, "symmetry_within_0.3_Å": {"symmetry_number": 1, "is_chiral": true}, "lowest_modes_cm-1": "46 82 106 115 126 138 144 150 167 182 199 243", "structure_Å": "Ga 0.297 0.338 -0.485; N 0.143 -1.543 1.848; N -0.774 -1.074 0.845; C -2.027 -0.518 1.384; C -1.253 1.118 -1.469; C 1.128 1.474 0.936; C 1.447 -0.964 -1.450; H 0.682 -0.731 2.164; H -0.381 -1.909 2.652; H -2.706 -0.292 0.552; H -1.799 0.414 1.919; H -2.517 -1.225 2.077; H -1.892 0.342 -1.922; H -0.880 1.744 -2.295; H -1.886 1.760 -0.835; H 0.403 1.829 1.687; H 1.963 0.982 1.463; H 1.549 2.374 0.460; H 0.853 -1.662 -2.062; H 2.132 -0.437 -2.133; H 2.061 -1.555 -0.753; H -0.980 -1.880 0.246"}}}, "run_times": ["r²SCAN single point on a molecule, to choose its spin, in VASP (22 atoms): 45 s on 16 vCPUs (AMD EPYC).", "rev-vdW-DF2 relaxation of a crystal and its cell in VASP (88 atoms): 307 s on 16 vCPUs (AMD EPYC).", "rev-vdW-DF2 force constants of a crystal by finite differences in VASP, 2 runs (176 atoms): 4,635 to 4,735 s each on 16 vCPUs (AMD EPYC).", "phonons and free energies from the force constants, in Phonopy (88 atoms): 4 s on 4 vCPUs (Intel Xeon).", "single points on a crystal, up to r²SCAN+rVV10, in VASP (88 atoms): 206 s on 16 vCPUs (Intel Xeon).", "single points on a crystal, up to PBE0, in VASP (88 atoms): 1,302 s on 16 vCPUs (AMD EPYC).", "rev-vdW-DF2 single point on a molecule in its crystal's shape, in VASP (22 atoms): 79 s on 16 vCPUs (Intel Xeon).", "a search of a molecule's shapes, with the learned potential OrbMol-v2 (22 atoms): 39 s on 8 vCPUs (AMD EPYC).", "rev-vdW-DF2 relaxation of a molecule in VASP, 2 runs (22 atoms): 243 to 272 s each on 16 vCPUs (AMD EPYC).", "rev-vdW-DF2 force constants of a molecule by finite differences in VASP, 2 runs (22 atoms): 1,788 to 1,903 s each on 16 vCPUs (AMD EPYC, Intel Xeon).", "single points on a molecule, up to r²SCAN+rVV10, in VASP (22 atoms): 239 s on 16 vCPUs (AMD EPYC).", "single points on a molecule, up to PBE0, in VASP (22 atoms): 104 s on 16 vCPUs (AMD EPYC)."]}